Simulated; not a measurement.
{"title": "Ligand exchange on a hydrogen-ended face, on Si(111), with one H on each top Si atom: Ta(NMe₂)₅ binds at Si–H and loses NMe₂ as HNMe₂", "sort": "ligand exchange on a hydrogen-ended face", "process": "Steps of this sort occur in a precursor's half-cycle of atomic layer deposition. These molecules and this surface are one of many combinations that were calculated for comparison, and need not be a working process.", "equation": "Si–H* + Ta(NMe₂)₅ → Si–Ta(NMe₂)₄* + HNMe₂", "notation": "A star marks what is bound to the surface. NMe₂ is dimethylamido.", "surface": "Si(111), with one H on each top Si atom", "molecules": ["Ta(NMe₂)₅, pentakis(dimethylamido)tantalum (PDMAT)", "HNMe₂, dimethylamine"], "series": [{"series": "on several surfaces: Ta(NMe₂)₅ binds at X–H and loses NMe₂ as HNMe₂", "what_changes": "the surface", "here": "Si(111), with one H on each top Si atom"}], "method": {"slab": "The slab was cut from the bulk crystal, with 3 bilayers and an H-capped back. The lowest bilayer and its H are held. The cell has r²SCAN+rVV10's own lattice constants. For this record DFT relaxed all but the 27 held atoms of the slab's 72 (Si₅₄H₁₈), in a periodic cell of 11.53 by 11.53 Å at 120° (1.15 nm²) that is 30 Å high. Any DFT that went into making the slab beforehand, as for its lattice constants, was done in our DFT code, another plane-wave PAW code.", "dft": "Plane-wave PAW DFT in VASP 6.6.1, with a cutoff of 500 eV, a 2×2 mesh of k-points shifted from Γ by 0.5 and 0.5 of a step, Gaussian smearing of 0.01 eV and a dipole correction. Each gas is one molecule in a box, at the same cutoff. The PAW datasets are VASP's C_GW_new, H_GW, N_GW_new, Si and Ta_sv_GW, whose projectors are applied in real space on slabs. Structures were converged on r²SCAN+rVV10's own forces, to 0.03 eV/Å unless a doubt says otherwise, by our optimiser, in which a learned potential only chooses the next point. Each energy is then a single point from a fresh start, with its total moment held at a whole number. Where a closed shell on a slab had orbitals that polarise easily, or a narrow gap, a start with opposed moments was tried too, and a triplet if that won, if the gap was narrow or, in r²SCAN+rVV10, if one atom had filled and empty levels close together. A molecule with a small gap was tried at other total moments. Other methods began from r²SCAN+rVV10's moments, and on a slab kept an open shell's total. The lowest state is given, and that search can miss a lower one. The values in HSE06-D3(BJ), rev-vdW-DF2 and RPBE are such single points on r²SCAN+rVV10's structures, and not those methods' own minima or saddles. RPBE has no dispersion term, so can put a state that dispersion binds, as it does a large adsorbed molecule, far too high. Short launches in RPBE start each run, seed its spins, and print the charges of r²SCAN+rVV10's orbitals, which they then hold still. Their energies and forces, of which VASP can warn, aren't used.", "search": "Paths were searched with the potential PET-MAD (PET-MAD-S 1.6, learned from r²SCAN without spin), with D3(BJ) added. From 2 choices of reacting atoms it relaxed 224 poses with the bonds half made, tried to climb from 36 of them to saddles, and drove the bonds from 20 other starts, and found 9 paths, repeats included. A second learned potential made 178 further searches for saddles and relaxed 200 poses of the adsorbed gas. The path that is given began as the second potential's proposal. One of the lowest paths was then tried in DFT. Each saddle has a negative curvature in DFT, and was followed down on both sides. A lower path, or another reaction altogether, may exist. Any barrier between the gas and the path's start wasn't searched for in DFT.", "clusters": "A value “on a cluster” is the slab's in HSE06-D3(BJ), plus the named method's less HSE06-D3(BJ)'s on C10H40N5Si4Ta, which is cut from each structure around the reacting atoms, with H on its 9 cut bonds. A gas is its own cluster. Those runs are PySCF's, all-electron and scalar-relativistic (X2C), with density fitting and no counterpoise correction. The functionals are in x2c-TZVPPall with added diffuse functions, and the VV10 and rVV10 terms are evaluated on densities that were converged without them. Whatever the cluster leaves out, such as most of a molecule's binding by dispersion, stays the hybrid's. As a test of the cut, the change from r²SCAN+rVV10 to HSE06-D3(BJ) in the barrier differs by 0.06 eV between cluster and slab, or 5% of that value. In six other cases, ωB97M-V's values on a cluster lay a mean 0.07 eV (6%) from its values on the whole slab in our DFT code, mostly binding more, and 0.19 eV (25%) for one adsorption.", "zero_point_terms": "They are harmonic, from the vibrations of 19 atoms at and around the reacting bonds, with all the others held. Each is for r²SCAN+rVV10's own states, and needn't suit a method whose value is between others. None is given for a value whose free molecule isn't wholly among those atoms. DFT's are from central differences of 0.03 Å, which soften the turning of an X–H, so that a free H₂'s or HF's reads up to about 200i cm⁻¹. "}, "known_errors": ["This sort of step hasn't been checked against measurements. Where 17 of our saddles' energies from the gas were set against experiments, mostly for small molecules on silicon and metals, r²SCAN+rVV10 was off by 0.38 eV on average (70% of their mean size), and too low in 16. On the same structures the error was 0.30 eV (55%) in rev-vdW-DF2, 0.28 eV (51%) in RPBE. These checks, and any counts of repeated searches, are from calculations in our DFT code, another code. On our DFT code's structures for 81 cases, VASP's barriers and energies differed from that code's by a mean 0.016 eV in r²SCAN+rVV10 (1.4% of their mean size), by 0.009 eV or less in HSE06-D3(BJ) and RPBE (under 1%), and by 0.031 eV in rev-vdW-DF2 (3%). In the 38 quickest of 64 cases that were repeated whole, r²SCAN+rVV10's values differed by a median 0.013 eV (1%). But three of those searches ended with another path or site, and had values up to fourfold, or 1.5 eV, apart.", "In 97 random steps of this kind, searched with one potential, a second search with twice the tries found a path more than 0.1 eV lower, or one with no barrier, in 16, where barriers averaged 0.9 eV. Three slower ones hadn't ended, and neither search can find a mechanism that wasn't among its routes.", "In our DFT code, a finer k-mesh moved barriers and reaction energies by under 0.01 eV on average (under 1%), and by 0.17 eV at most.", "Energies are electronic ones, extrapolated to no smearing, with no zero-point, thermal or entropy terms and no spin–orbit coupling. They hold for this slab and coverage, and the slab's size wasn't varied for this case."], "doubts": ["Some of these results are doubtful; see the notes after them."], "reacting_bonds": {"site_and_mechanism": "at a SiH bonded to three Si, with that group's own hydrogen", "bonds_to_form": ["H67–N75", "Ta73–Si49"], "bonds_to_break": ["Si49–H67"], "bonds_free_to_break_or_stay": ["Ta73–N75"]}, "outcome": "Two saddles were found on the path.", "values": [{"quantity": "barrier", "definition": "The energy of saddle 2 less that of the adsorbed complex. It's the path's largest rise from a minimum to a later saddle. The path itself starts 0.05 eV above the latter, and no barrier between those two was calculated.", "eV": {"r²SCAN+rVV10": 1.24, "HSE06-D3(BJ)": 1.07, "rev-vdW-DF2": 1.2, "RPBE": 1.88, "ωB97M-V on a cluster": 1.22}, "agreement": "The slab's 3 methods with dispersion span 0.17 eV, or 14% of r²SCAN+rVV10's value.", "zero_point_term_to_add_eV": {"r²SCAN+rVV10": 0.13}}, {"quantity": "saddle's energy from the gas", "definition": "The energy of saddle 2 less that of the reactants apart. It's negative where the saddle lies below the gas's level.", "eV": {"r²SCAN+rVV10": 0.64, "HSE06-D3(BJ)": 0.31, "rev-vdW-DF2": 0.56, "RPBE": 2.34, "ωB97M-V on a cluster": 0.49}, "agreement": "The slab's 3 methods with dispersion agree on the sign, and span 0.33 eV, or 52% of r²SCAN+rVV10's value. RPBE, without dispersion, has the same sign as r²SCAN+rVV10."}, {"quantity": "reverse barrier", "definition": "The energy of saddle 1 less that of intermediate 1. It's the largest such rise on the way back from the path's end. In HSE06-D3(BJ), rev-vdW-DF2 and RPBE, another of the path's saddles or minima gives a larger value, which is the one given.", "eV": {"r²SCAN+rVV10": 0.49, "HSE06-D3(BJ)": 0.6, "rev-vdW-DF2": 0.54, "RPBE": 0.83, "ωB97M-V on a cluster": 0.64}, "agreement": "The slab's 3 methods with dispersion span 0.11 eV, or 22% of r²SCAN+rVV10's value.", "zero_point_term_to_add_eV": {"r²SCAN+rVV10": -0.16}}, {"quantity": "largest rise", "definition": "Each method's own largest rise from one state to a later one, between the reactants and the products, among the states that it calculated. In r²SCAN+rVV10 it's from the adsorbed complex to saddle 2.", "eV": {"r²SCAN+rVV10": 1.24, "HSE06-D3(BJ)": 1.07, "rev-vdW-DF2": 1.2, "RPBE": 2.34, "ωB97M-V on a cluster": 1.22}, "agreement": "The slab's 3 methods with dispersion span 0.17 eV, or 14% of r²SCAN+rVV10's value.", "zero_point_term_to_add_eV": {"r²SCAN+rVV10": 0.13}}, {"quantity": "adsorption energy", "definition": "The energy of the adsorbed complex less that of the reactants apart. It's negative where the gas binds, before it reacts. Only places near the reacting sites were searched.", "eV": {"r²SCAN+rVV10": -0.6, "HSE06-D3(BJ)": -0.76, "rev-vdW-DF2": -0.64, "RPBE": 0.46, "ωB97M-V on a cluster": -0.73}, "agreement": "The slab's 3 methods with dispersion agree on the sign, and span 0.16 eV, or 27% of r²SCAN+rVV10's value. RPBE, without dispersion, has the opposite sign to r²SCAN+rVV10."}, {"quantity": "reaction energy", "definition": "The energy of the products apart less that of the reactants apart. It's negative where the step releases energy. The surface after was relaxed from this path's end, and may not be in its lowest form.", "eV": {"r²SCAN+rVV10": 0.61, "HSE06-D3(BJ)": 0.19, "rev-vdW-DF2": 0.48, "RPBE": 1.37, "ωB97M-V on a cluster": 0.49}, "agreement": "The slab's 3 methods with dispersion agree on the sign, and span 0.42 eV, or 69% of r²SCAN+rVV10's value. RPBE, without dispersion, has the same sign as r²SCAN+rVV10."}, {"quantity": "reaction energy to the lowest product found", "definition": "The same equation's energy, to the lowest product of a separate search over sites and conformers, which a learned potential proposed and DFT relaxed. No path to that product was calculated. This case's series take this value. Its route or site, before it relaxed: at a SiH bonded to three Si, with that group's own hydrogen. In it Si49 is bonded to Si39, Si37, Si40 and Ta73; Ta73 is bonded to N111, N93, N84, N102 and Si49.", "eV": {"r²SCAN+rVV10": 0.53, "HSE06-D3(BJ)": 0.12, "rev-vdW-DF2": 0.4, "RPBE": 1.32}, "agreement": "The slab's 3 methods with dispersion agree on the sign, and span 0.41 eV, or 77% of r²SCAN+rVV10's value. RPBE, without dispersion, has the same sign as r²SCAN+rVV10."}, {"quantity": "reaction energy before anything leaves", "definition": "The energy of the path's end less that of the reactants apart.", "eV": {"r²SCAN+rVV10": 0.16, "HSE06-D3(BJ)": -0.3, "rev-vdW-DF2": 0.02, "RPBE": 1.51, "ωB97M-V on a cluster": 0.01}, "agreement": "The slab's 3 methods with dispersion disagree on the sign, and span 0.46 eV, or 288% of r²SCAN+rVV10's value. RPBE, without dispersion, has the same sign as r²SCAN+rVV10."}, {"quantity": "desorption energy of what leaves", "definition": "The energy of the products apart less that of the path's end. It includes the surface's relaxation afterwards, and no barrier to it was searched for.", "eV": {"r²SCAN+rVV10": 0.45, "HSE06-D3(BJ)": 0.48, "rev-vdW-DF2": 0.46, "RPBE": -0.14, "ωB97M-V on a cluster": 0.48}, "agreement": "The slab's 3 methods with dispersion agree on the sign, and span 0.03 eV, or 7% of r²SCAN+rVV10's value. RPBE, without dispersion, has the opposite sign to r²SCAN+rVV10.", "zero_point_term_to_add_eV": {"r²SCAN+rVV10": -0.02}}], "rate_constants": {"about": "log₁₀ of rates in s⁻¹ over one saddle at one site, by harmonic transition-state theory. Each takes its method's energies, and r²SCAN+rVV10's quantum vibrations of the atoms that the zero-point terms cover, with those under 50 cm⁻¹ raised to that. The spread is that of the methods with dispersion. It isn't the whole error, since tunnelling, other paths, anharmonic motion and the other atoms' entropy are left out. None is given where a barrier is too low for the theory, or from a molecule that the method binds by under 3kT. They haven't been checked against measurements, and aren't rates of growth or etching.", "tables": [{"of": "Backwards from intermediate 1 over saddle 1. The molecule can desorb instead, so this doesn't rank gases by how readily they react. In rev-vdW-DF2 and RPBE another saddle or minimum gives a larger rise, so there the step is probably slower.", "rates": [{"celsius": 100, "log10_per_second": {"r²SCAN+rVV10": 8.3, "HSE06-D3(BJ)": 7.1, "rev-vdW-DF2": 8.4, "RPBE": 5.0, "ωB97M-V on a cluster": 6.2}, "spread_in_decades": 2.2}, {"celsius": 200, "log10_per_second": {"r²SCAN+rVV10": 9.3, "HSE06-D3(BJ)": 8.3, "rev-vdW-DF2": 9.4, "RPBE": 6.7, "ωB97M-V on a cluster": 7.7}, "spread_in_decades": 1.7}, {"celsius": 300, "log10_per_second": {"r²SCAN+rVV10": 10.0, "HSE06-D3(BJ)": 9.2, "rev-vdW-DF2": 10.1, "RPBE": 7.8, "ωB97M-V on a cluster": 8.6}, "spread_in_decades": 1.5}, {"celsius": 400, "log10_per_second": {"r²SCAN+rVV10": 10.5, "HSE06-D3(BJ)": 9.8, "rev-vdW-DF2": 10.5, "RPBE": 8.6, "ωB97M-V on a cluster": 9.3}, "spread_in_decades": 1.2}]}]}, "notes": ["Where two minima follow each other on the path, the saddle between them wasn't located. They can differ in conformation or in bonding.", "HSE06-D3(BJ)'s exact exchange is on VASP's coarser grid (PRECFOCK = Fast). "], "states": {"about": "All of these are r²SCAN+rVV10's, unless a key names another method. An atom's number is its place in the cell, and a bonded neighbour is any atom within about 1.3 times the sum of the covalent radii, which at a saddle can be a mere contact. Energies count from the surface before the step, with any arriving gas far away. An imaginary wavenumber is from DFT's curvature along a direction that the optimiser's model gave, so its size is roughly a lower limit. Stiff vibrations are the harmonic ones above 1300 cm⁻¹, of the atoms around the reacting bonds alone. A slab's gap and edges are those of the whole thin slab at its k-points, surface states and underside included, so they aren't the material's own. Those points omit Γ, so they can overstate even the slab's gap, and serve only to compare states. Where a molecule has no bound empty level, its LUMO is a state of its box. The dipole is the whole cell's, and is positive where its positive end is on top. Bader's charges are left out where their basins were doubtful, and on a slab with covalent bonds between like atoms, where their signs can mislead. Hirshfeld's are on another scale, and are usually several times smaller. ", "in_order": [{"state": "the surface before the step", "is": "a minimum", "lengths_Å": {"Si49–H67": 1.5}, "stiff_vibrations_per_cm": [2141], "bonded_neighbours_Å": {"Si49": "H67 1.50, Si40 2.35, Si37 2.35, Si39 2.35", "H67": "Si49 1.50"}, "hirshfeld_charges_e": {"Si49": 0.06, "H67": -0.07}, "gap_eV": {"r²SCAN+rVV10": 1.43, "HSE06-D3(BJ)": 1.85}, "band_edges_from_the_vacuum_eV": {"r²SCAN+rVV10": {"highest_filled": -5.05, "lowest_empty": -3.62}, "HSE06-D3(BJ)": {"highest_filled": -5.28, "lowest_empty": -3.43}}, "dipole_e_Å": 0.0}, {"state": "the arriving gas", "is": "a molecule of TaC₁₀H₃₀N₅", "lengths_Å": {"Ta73–N75": 2.03}, "bonded_neighbours_Å": {"Ta73": "N102 1.99, N75 2.03, N111 2.03, N84 2.04, N93 2.04", "N75": "C76 1.44, C74 1.45, Ta73 2.03"}, "hirshfeld_charges_e": {"N75": -0.23}, "homo_lumo_gap_eV": {"r²SCAN+rVV10": 3.61, "HSE06-D3(BJ)": 4.43}}, {"state": "the adsorbed complex", "is": "a minimum off the path, the lowest that was found with the gas whole, which may lie at another site", "energy_eV": -0.6, "lengths_Å": {"Ta73–N75": 2.05, "H89–H67": 2.28, "H95–H69": 2.28}, "bonded_neighbours_Å": {"H67": "Si49 1.49", "H69": "Si51 1.49", "Ta73": "N102 1.97, N111 2.04, N75 2.05, N93 2.05, N84 2.05", "N75": "C76 1.44, C74 1.45, Ta73 2.05", "H89": "C85 1.09", "H95": "C92 1.09"}, "hirshfeld_charges_e": {"H67": -0.06, "H69": -0.06, "N75": -0.22, "H89": 0.02, "H95": 0.02}, "gap_eV": {"r²SCAN+rVV10": 1.16, "HSE06-D3(BJ)": 1.85}, "dipole_e_Å": 0.23}, {"state": "the path's start", "is": "a minimum", "energy_eV": -0.55, "lengths_Å": {"H67–N75": 2.87, "Ta73–Si49": 5.62, "Si49–H67": 1.49, "Ta73–N75": 2.04}}, {"state": "saddle 1", "is": "a saddle", "energy_eV": 0.31, "lengths_Å": {"H67–N75": 1.37, "Ta73–Si49": 4.9, "Si49–H67": 1.87, "Ta73–N75": 2.21}, "angles_deg": {"Si49–H67–N75": 156, "Ta73–N75–H67": 118, "H67–Si49–Ta73": 11, "N75–Ta73–Si49": 29}, "imaginary_wavenumber_per_cm": 1122, "bonded_neighbours_Å": {"Si49": "H67 1.87, Si40 2.36, Si39 2.37, Si37 2.38", "H67": "Si49 1.87", "Ta73": "N102 1.96, N93 2.00, N84 2.02, N111 2.03, N75 2.21", "N75": "C74 1.47, C76 1.47, Ta73 2.21"}, "hirshfeld_charges_e": {"Si49": -0.02, "H67": 0.01, "N75": -0.16}, "gap_eV": {"r²SCAN+rVV10": 1.42, "HSE06-D3(BJ)": 1.84}, "dipole_e_Å": 1.07}, {"state": "intermediate 1", "is": "a minimum", "energy_eV": -0.17, "lengths_Å": {"H67–N75": 1.07, "Ta73–Si49": 5.2, "Si49–H67": 2.38, "Ta73–N75": 2.3}, "bonded_neighbours_Å": {"Si49": "Si40 2.36, Si39 2.36, Si37 2.37", "H67": "N75 1.07", "Ta73": "N102 1.95, N93 1.97, N84 1.98, N111 2.03, N75 2.30", "N75": "H67 1.07, C76 1.48, C74 1.48, Ta73 2.30"}, "hirshfeld_charges_e": {"Si49": -0.1, "H67": 0.05, "N75": -0.14}, "gap_eV": {"r²SCAN+rVV10": 1.05, "HSE06-D3(BJ)": 1.52}, "dipole_e_Å": 1.79}, {"state": "intermediate 2", "is": "a minimum", "energy_eV": 0.41, "lengths_Å": {"H67–N75": 1.02, "Ta73–Si49": 3.77, "Si49–H67": 3.65, "Ta73–N75": 2.35}}, {"state": "saddle 2", "is": "a saddle", "energy_eV": 0.64, "lengths_Å": {"H67–N75": 1.01, "Ta73–Si49": 3.34, "Si49–H67": 4.75, "Ta73–N75": 3.11}, "angles_deg": {"Si49–H67–N75": 98, "Ta73–N75–H67": 90, "H67–Si49–Ta73": 44, "N75–Ta73–Si49": 101}, "bonded_neighbours_Å": {"Si49": "Si39 2.37, Si37 2.41, Si40 2.42", "H67": "N75 1.01", "Ta73": "N102 1.98, N84 2.00, N111 2.00, N93 2.01", "N75": "H67 1.01, C76 1.46, C74 1.47"}, "hirshfeld_charges_e": {"Si49": -0.09, "H67": 0.08, "N75": -0.13}, "gap_eV": {"r²SCAN+rVV10": 1.4, "HSE06-D3(BJ)": 1.83}, "dipole_e_Å": 1.13}, {"state": "the path's end", "is": "a minimum", "energy_eV": 0.16, "lengths_Å": {"H67–N75": 1.02, "Ta73–Si49": 3.15, "Si49–H67": 6.08, "Ta73–N75": 5.07}, "bonded_neighbours_Å": {"Si49": "Si39 2.37, Si40 2.40, Si37 2.41, Ta73 3.15", "H67": "N75 1.02", "Ta73": "N93 1.96, N102 1.97, N84 1.97, N111 2.03, Si49 3.15", "N75": "H67 1.02, C76 1.45, C74 1.45"}, "hirshfeld_charges_e": {"Si49": -0.1, "H67": 0.1, "N75": -0.14}, "gap_eV": {"r²SCAN+rVV10": 1.41, "HSE06-D3(BJ)": 1.83}, "dipole_e_Å": 1.01}, {"state": "the surface after the step", "is": "a minimum", "lengths_Å": {"Ta73–Si49": 3.15}, "bonded_neighbours_Å": {"Si49": "Si39 2.37, Si40 2.40, Si37 2.41, Ta73 3.15", "Ta73": "N93 1.96, N102 1.97, N84 1.97, N111 2.03, Si49 3.15"}, "hirshfeld_charges_e": {"Si49": -0.1}, "gap_eV": {"r²SCAN+rVV10": 1.41, "HSE06-D3(BJ)": 1.83}, "band_edges_from_the_vacuum_eV": {"r²SCAN+rVV10": {"highest_filled": -3.41, "lowest_empty": -2.0}, "HSE06-D3(BJ)": {"highest_filled": -3.66, "lowest_empty": -1.83}}, "dipole_e_Å": 1.05}, {"state": "the leaving gas", "is": "a molecule of C₂H₇N", "lengths_Å": {"H67–N75": 1.01}, "bonded_neighbours_Å": {"H67": "N75 1.01", "N75": "H67 1.01, C74 1.45, C76 1.45"}, "hirshfeld_charges_e": {"H67": 0.1, "N75": -0.17}, "homo_lumo_gap_eV": {"r²SCAN+rVV10": 5.12, "HSE06-D3(BJ)": 5.59}}]}, "structures": {"about": "Positions in Å of the reacting groups and the atoms that hold them, with the vacuum along +z. The slab is periodic in its plane, so two bonded atoms may be printed a cell apart. The minima and saddles are r²SCAN+rVV10's.", "the path's start": "Si37 5.76 5.54 13.76; Si39 7.69 2.22 13.78; Si40 9.61 5.55 13.77; Si49 7.69 4.44 14.52; H67 7.70 4.46 16.01; Ta73 7.33 5.18 20.08; C74 5.70 3.66 18.00; N75 6.96 3.73 18.69; C76 7.76 2.57 18.41; H77 5.10 2.77 18.27; H78 5.08 4.54 18.19; H79 5.85 3.60 16.91; H80 8.75 2.64 18.88; H81 7.91 2.43 17.32; H82 7.29 1.64 18.77; C83 5.03 5.30 22.03; N84 5.66 4.47 21.01; C85 5.09 3.14 21.06; H86 3.95 5.40 21.84; H87 5.47 6.31 22.04; H88 5.15 4.88 23.04; H89 5.62 2.47 20.38; H90 4.02 3.14 20.78; H91 5.15 2.72 22.08; C92 10.46 4.68 20.13; N93 9.27 5.14 19.47; C94 9.54 5.33 18.05; H95 10.26 4.44 21.17; H96 11.26 5.44 20.10; H97 10.87 3.77 19.65; H98 10.39 6.01 17.91; H99 8.67 5.77 17.54; H100 9.78 4.39 17.54; C101 5.29 7.29 19.23; N102 6.69 6.92 19.37; C103 7.56 8.02 18.98; H104 4.64 6.47 19.53; H105 5.06 7.55 18.18; H106 5.05 8.17 19.85; H107 7.39 8.91 19.61; H108 8.61 7.74 19.06; H109 7.37 8.32 17.94; C110 8.97 6.56 22.24; N111 8.09 5.45 21.94; C112 8.00 4.55 23.07; H113 9.08 7.22 21.37; H114 8.57 7.16 23.07; H115 9.98 6.23 22.53; H116 8.98 4.10 23.31; H117 7.66 5.07 23.97; H118 7.31 3.73 22.86", "saddle 1": "Si37 5.84 5.50 13.83; Si39 7.69 2.29 13.82; Si40 9.57 5.51 13.79; Si49 7.74 4.45 14.81; H67 7.74 4.44 16.68; Ta73 8.05 5.36 19.61; C74 5.86 4.42 17.52; N75 7.25 4.18 17.93; C76 7.45 2.72 17.98; H77 5.13 4.05 18.24; H78 5.69 5.49 17.35; H79 5.67 3.91 16.57; H80 8.41 2.47 18.42; H81 7.42 2.31 16.96; H82 6.66 2.23 18.55; C83 5.74 6.51 21.04; N84 6.17 5.30 20.36; C85 5.27 4.21 20.64; H86 4.79 6.88 20.61; H87 6.48 7.31 20.94; H88 5.58 6.34 22.12; H89 5.63 3.28 20.19; H90 4.26 4.41 20.25; H91 5.16 4.04 21.72; C92 10.35 3.31 20.08; N93 9.73 4.35 19.28; C94 10.32 4.39 17.96; H95 9.88 3.24 21.06; H96 11.43 3.52 20.23; H97 10.29 2.33 19.59; H98 11.41 4.56 18.03; H99 9.90 5.20 17.35; H100 10.18 3.45 17.40; C101 7.38 8.06 18.46; N102 8.43 7.12 18.83; C103 9.74 7.77 18.87; H104 6.41 7.57 18.43; H105 7.58 8.47 17.47; H106 7.33 8.90 19.18; H107 9.81 8.46 19.72; H108 10.54 7.03 18.95; H109 9.90 8.35 17.95; C110 10.01 5.90 21.88; N111 8.67 5.46 21.54; C112 8.02 5.00 22.75; H113 10.56 6.20 20.99; H114 9.97 6.76 22.57; H115 10.59 5.11 22.38; H116 8.59 4.18 23.22; H117 7.95 5.80 23.50; H118 7.01 4.63 22.55", "saddle 2": "Si37 5.87 5.49 13.90; Si39 7.69 2.29 13.78; Si40 9.50 5.49 13.90; Si49 7.67 4.33 14.99; H67 5.89 0.95 17.81; Ta73 7.62 3.70 18.27; C74 4.03 1.69 17.86; N75 5.37 1.55 18.44; C76 5.28 0.87 19.73; H77 3.36 2.16 18.58; H78 4.07 2.33 16.97; H79 3.61 0.72 17.57; H80 6.27 0.60 20.10; H81 4.66 -0.05 19.68; H82 4.82 1.53 20.47; C83 5.79 6.01 17.71; N84 5.89 4.70 18.34; C85 4.70 4.47 19.13; H86 4.87 6.09 17.12; H87 6.62 6.19 17.03; H88 5.78 6.81 18.47; H89 4.79 3.56 19.71; H90 3.80 4.41 18.50; H91 4.54 5.32 19.83; C92 8.19 0.55 17.83; N93 8.57 1.94 18.03; C94 10.00 2.00 18.38; H95 7.80 0.09 18.75; H96 9.06 -0.04 17.53; H97 7.46 0.44 17.03; H98 10.20 1.44 19.30; H99 10.34 3.02 18.50; H100 10.59 1.55 17.58; C101 9.23 6.22 17.61; N102 9.01 5.09 18.49; C103 9.95 5.18 19.60; H104 8.58 6.19 16.74; H105 10.26 6.21 17.23; H106 9.08 7.17 18.14; H107 9.81 6.12 20.14; H108 9.83 4.35 20.29; H109 10.98 5.16 19.22; C110 8.09 2.32 21.04; N111 7.56 3.42 20.25; C112 7.13 4.48 21.15; H113 8.32 1.46 20.42; H114 9.01 2.62 21.57; H115 7.37 2.02 21.81; H116 6.32 4.15 21.80; H117 7.97 4.79 21.81; H118 6.81 5.36 20.59", "the path's end": "Si37 5.87 5.47 13.90; Si39 7.69 2.29 13.80; Si40 9.53 5.51 13.88; Si49 7.73 4.36 14.97; H67 4.38 -0.75 17.67; Ta73 7.72 3.66 18.04; C74 3.13 0.32 18.87; N75 4.45 -0.18 18.52; C76 5.05 -0.95 19.59; H77 3.23 1.03 19.70; H78 2.70 0.85 18.02; H79 2.42 -0.46 19.18; H80 5.94 -1.46 19.23; H81 4.37 -1.71 20.03; H82 5.34 -0.28 20.40; C83 5.44 5.59 17.82; N84 5.83 4.20 17.92; C85 4.78 3.33 18.42; H86 4.65 5.74 17.07; H87 6.29 6.21 17.52; H88 5.07 5.97 18.79; H89 5.09 2.29 18.42; H90 3.88 3.40 17.78; H91 4.50 3.61 19.45; C92 7.77 0.60 17.90; N93 8.48 1.87 17.92; C94 9.90 1.71 18.23; H95 8.05 -0.01 18.77; H96 8.02 0.03 17.00; H97 6.68 0.75 17.92; H98 10.05 1.48 19.30; H99 10.46 2.61 17.97; H100 10.33 0.88 17.65; C101 9.17 6.31 17.65; N102 9.06 5.06 18.37; C103 10.09 4.97 19.39; H104 8.43 6.37 16.85; H105 10.16 6.40 17.18; H106 9.02 7.17 18.32; H107 10.05 5.84 20.06; H108 9.97 4.07 19.99; H109 11.09 4.95 18.93; C110 7.90 2.28 20.90; N111 7.50 3.37 20.03; C112 7.03 4.48 20.84; H113 8.14 1.39 20.33; H114 8.78 2.54 21.51; H115 7.09 2.02 21.60; H116 6.18 4.19 21.47; H117 7.83 4.85 21.51; H118 6.72 5.32 20.21"}, "notes_on_the_results": {"doubts": ["Intermediate 2 lies 0.59 eV above intermediate 1. No path up to it was converged, so a higher saddle may lie there."]}, "run_times": ["search for the step's paths with the learned potential PET-MAD and D3(BJ) (118 atoms): 8,907 s on 16 vCPUs (AMD EPYC).", "first guesses at the step's saddles with the learned potential PET-MAD and D3(BJ) (118 atoms): 976 s on 16 vCPUs (AMD EPYC).", "searches for saddles and their ends with a learned potential, and not DFT, 3 runs (118 atoms): 21 to 146 s each on one shared H100.", "relaxations with a learned potential, and not DFT, 2 runs (108 to 118 atoms): 21 to 31 s each on one shared H100.", "checks of the proposed structures with the learned potential PET-MAD and D3(BJ), 2 runs (118 atoms): 76 to 288 s each on 8 vCPUs (AMD EPYC).", "search for the lowest product with the learned potential PET-MAD and D3(BJ) (118 atoms): 773 s on 16 vCPUs (AMD EPYC).", "single points of a molecule or a capped cluster in HSE06-D3(BJ), ωB97M-V, r²SCAN+rVV10, in a triple-zeta basis, in PySCF, 2 runs (10 to 14 atoms): 33 to 47 s each on 8 vCPUs (AMD EPYC, Intel Xeon).", "single points of a molecule or a capped cluster in HSE06-D3(BJ), ωB97M-V, r²SCAN+rVV10, in a triple-zeta basis, in PySCF (46 atoms): 842 s on 16 vCPUs (AMD EPYC).", "single points of a molecule or a capped cluster in HSE06-D3(BJ), ωB97M-V, r²SCAN+rVV10, in a triple-zeta basis, in PySCF, 6 runs (50 to 60 atoms): 668 to 1,174 s each on 32 vCPUs (AMD EPYC, Intel Xeon).", "single points of a molecule or a capped cluster in HSE06-D3(BJ), ωB97M-V, r²SCAN+rVV10, in a triple-zeta basis, in PySCF, in which at least one calculation stopped for want of memory (50 atoms): 312 s on 16 vCPUs (AMD EPYC)."]}